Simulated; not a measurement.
{"formula": "MgPd4Au3", "space_group": "I4/mmm", "property": "Bader charges", "method": {"name": "r²SCAN, with Bader's analysis of the density", "program": "our DFT code", "known_error": "In our tests on over 100 crystals, our DFT code's and VASP's mean charges of an element differed by 0.01 e in the median, and by about 0.3 e at most, in perchlorates, where our DFT code's match a calculation with all the electrons."}, "notes": ["Sites are numbered by element in the order of the structure's list, and are given only where an element's atoms differ by 0.05 e or more.", "A Bader charge is not an oxidation state: in a salt it's usually smaller, and in an alloy it also counts how the atoms share the space.", "Our own script averages the atoms' charges, and gives any maximum of the density on a bond between two like atoms of a non-metal or metalloid to those atoms.", "Electrons between the atoms, as in an electride, count as an atom's unless the density has a maximum there.", "The values leave out spin–orbit coupling."], "structure": {"cell": {"a": 4.035, "c": 15.687}, "sites": [["Mg", "2a", 0, 0, 0], ["Pd", "8g", 0, 0.5, 0.1224], ["Au", "2b", 0, 0, 0.5], ["Au", "4e", 0, 0, 0.2511]], "relaxed_in": "r²SCAN", "starting_structure": "a calculated one from the Alexandria database"}, "values": {"mean_charges_e": {"Mg": 1.63, "Pd": -0.21, "Au": -0.27}, "charges_of_unlike_sites_e": {"Au1": -0.62, "Au2": -0.09}, "mean_basin_volumes_Å3": {"Mg": 5.4, "Pd": 16.8, "Au": 18.4}}, "ground_state": {"method": "r²SCAN", "program": "our DFT code", "energy_above_hull_meV_per_atom": 11, "magnetic_order": "none"}, "run_times": {"this_property": ["Our DFT code, r²SCAN single point with Bader charges (8 atoms, 800 k-points): 21 s on 4 vCPUs (AMD EPYC)."]}}